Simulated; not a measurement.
{"formula": "Pd5Pt5Cu2", "space_group": "C2/m", "property": "Bader charges", "method": {"name": "r²SCAN, with Bader's analysis of the density", "program": "our DFT code", "known_error": "In our tests on over 100 crystals, our DFT code's and VASP's mean charges of an element differed by 0.01 e in the median, and by about 0.3 e at most, in perchlorates, where our DFT code's match a calculation with all the electrons."}, "notes": ["Sites are numbered by element in the order of the structure's list, and are given only where an element's atoms differ by 0.05 e or more.", "A Bader charge is not an oxidation state: in a salt it's usually smaller, and in an alloy it also counts how the atoms share the space.", "Our own script averages the atoms' charges, and gives any maximum of the density on a bond between two like atoms of a non-metal or metalloid to those atoms.", "Electrons between the atoms, as in an electride, count as an atom's unless the density has a maximum there.", "The values leave out spin–orbit coupling."], "structure": {"cell": {"a": 11.662, "b": 3.867, "c": 8.657, "beta": 116.63}, "sites": [["Pd", "2a", 0, 0, 0], ["Pd", "4i", 0.0789, 0, 0.7498], ["Pd", "4i", 0.1683, 0, 0.501], ["Pt", "2d", 0, 0.5, 0.5], ["Pt", "4i", 0.2458, 0, 0.249], ["Pt", "4i", 0.3349, 0, 0.9988], ["Cu", "4i", 0.4168, 0, 0.75]], "relaxed_in": "r²SCAN", "starting_structure": "a calculated one from the Alexandria database"}, "values": {"mean_charges_e": {"Pd": 0.04, "Pt": -0.19, "Cu": 0.39}, "charges_of_unlike_sites_e": {"Pt1": -0.25, "Pt2": -0.18, "Pt3": -0.17}, "mean_basin_volumes_Å3": {"Pd": 14.3, "Pt": 16.4, "Cu": 10.6}}, "ground_state": {"method": "r²SCAN", "program": "our DFT code", "energy_above_hull_meV_per_atom": 22, "magnetic_order": "none"}, "repeats": [{"of": "Bader's analysis", "report": ["The program critic2 divided VASP's r²SCAN density of our DFT code's structure among the atoms by Bader's method.", "Bader charges, in e, as each element's mean: Pd +0.03, Pt −0.18 and Cu +0.37.", "Where an element's atoms differ, their charges by site are: Pt1 −0.24, Pt2 −0.17 and Pt3 −0.17."]}], "notes_on_the_results": {"notes": ["The remaining notes are on the crystal's structure and ground state.", "Another structure of this formula, one from Alexandria in space group C2/m too but with its atoms arranged differently, lies 6 meV per atom below the crystal."]}, "run_times": {"this_property": ["Our DFT code, r²SCAN single point with Bader charges (12 atoms, 525 k-points): 38 s on 16 vCPUs (Intel Xeon)."]}}